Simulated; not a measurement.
{"formula": "PbIn6Cl8", "space_group": "R-3", "property": "electric field gradients and quadrupole couplings", "method": {"name": "r²SCAN+rVV10", "program": "dft", "known_error": "In our tests on 74 crystals, 83 quadrupole couplings of various elements lay typically 10% from the measured ones, and within 25% four times in five, though small ones can be far off."}, "notes": ["The gradients are for atoms at rest. Vzz is the tensor's principal value of largest size. A coupling is the size of eQVzz/h, for the isotope's tabulated quadrupole moment Q (Stone, IAEA, INDC(NDS)-0833, 2021). A site's number counts its element's sites in the structure's order.", "Spin–orbit coupling is left out, which can move the gradients at and beside Pb and In. In our tests it moved some heavy elements' by next to nothing, and Bi's in Bi₂Se₃ by over half.", "We haven't compared a gradient at Pb with measurement, so the known error doesn't cover it.", "The remaining notes are on the crystal's structure and ground state.", "Without spin–orbit coupling, the gap in r²SCAN+rVV10 of a halide of Tl or Pb is typically about 10% too narrow.", "With spin–orbit coupling a gap in r²SCAN+rVV10 is usually too narrow, so it needn't be nearer the real one than the gap without."], "values": {"sites": {"Pb": {"Vzz_1e21_V_per_m2": 2.18, "asymmetry": 0.0}, "In": {"Vzz_1e21_V_per_m2": -6.11, "asymmetry": 0.77, "isotope": "115In", "quadrupole_coupling_size_MHz": 114, "highest_NQR_line_MHz": 18.1}, "Cl1": {"Vzz_1e21_V_per_m2": -5.73, "asymmetry": 0.0, "Vzz_axis": "along c", "isotope": "35Cl", "quadrupole_coupling_size_MHz": 11.3, "highest_NQR_line_MHz": 5.66}, "Cl2": {"Vzz_1e21_V_per_m2": 4.31, "asymmetry": 0.49, "Vzz_axis": "at 24° to its shortest bond (to Pb)", "isotope": "35Cl", "quadrupole_coupling_size_MHz": 8.51, "highest_NQR_line_MHz": 4.42}}}, "structure": {"cell": {"a": 9.623, "c": 17.823}, "sites": [["Pb", "3a", 0, 0, 0], ["In", "18f", 0.0543, 0.3099, 0.248], ["Cl", "6c", 0, 0, 0.2747], ["Cl", "18f", 0.0263, 0.7688, 0.91]], "relaxed_in": "r²SCAN+rVV10", "starting_structure": "a calculated one from the Alexandria database"}, "ground_state": {"method": "r²SCAN+rVV10", "program": "dft", "energy_above_hull_meV_per_atom": 58, "magnetic_order": "none"}, "notes_on_the_results": {"notes": ["By Löwdin's projections, Cl1's p orbital along the axis of Vzz holds 1.90 electrons, and the two across it 1.76 each on average; Cl2's p orbital along the axis of Vzz holds 1.75 electrons, and the two across it 1.84 each on average. These counts move charge from anions to cations, so they compare only between sites with like neighbours, and to about 0.03 electron. In our tests an imbalance of under 0.2 electron followed the gradient poorly."]}, "run_times": {"this_property": ["r²SCAN+rVV10 single point with electric field gradients (15 atoms, 80 k-points): 12 s on 16 vCPUs (Intel Xeon).", "r²SCAN+rVV10 single point (15 atoms, 80 k-points): 8 s on 16 vCPUs (AMD EPYC).", "Together these used 5.3 vCPU-minutes."]}}